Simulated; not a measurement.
{"formula": "Rb2GdF6", "space_group": "P-62m", "property": "electric field gradients and quadrupole couplings", "method": {"name": "r²SCAN", "program": "dft", "known_error": "In our tests on 74 crystals, none a known magnet or with a U, 83 quadrupole couplings lay typically 10% from the measured ones, but small ones can be far off, and in four salts with nearly degenerate d orbitals Fe's Mössbauer splittings were mostly 1.6 to 3 times too large."}, "notes": ["The gradients are for atoms at rest. Vzz is the tensor's principal value of largest size. A coupling is the size of eQVzz/h, for the isotope's tabulated quadrupole moment Q (Stone, IAEA, INDC(NDS)-0833, 2021). A site's number counts its element's sites in the structure's order.", "Spin–orbit coupling is left out, which can move the gradients at and beside Gd. In our tests it moved some heavy elements' by next to nothing, and Bi's in Bi₂Se₃ by over half.", "The gradient at Gd is less sure than the known error says: in our tests on three metals, Gd's was 0.4 to 1.6 times the measured one.", "The gradients are those of the magnetic state, whose order, uneven filling of the orbitals or slight distortion can give a site a gradient or an asymmetry that the structure's symmetry forbids. Where it makes a site's atoms differ, the largest is given. An NQR line leaves out the hyperfine field of that order, which would split it.", "The remaining notes are on the crystal's structure and ground state.", "Without a U, r²SCAN can turn an insulating oxide or halide with moments into a metal.", "r²SCAN can choose the wrong magnetic order in a metal."], "caution": "Some of these results are doubtful; see the notes after them.", "structure": {"cell": {"a": 6.893, "c": 3.67}, "sites": [["Rb", "2c", "1/3", "2/3", 0], ["Gd", "1b", 0, 0, 0.5], ["F", "3f", 0.2205, 0, 0], ["F", "3g", 0.6663, 0, 0.5]], "relaxed_in": "r²SCAN", "starting_structure": "a calculated one from the Alexandria database"}, "values": {"sites": {"Rb": {"Vzz_1e21_V_per_m2": 5.83, "asymmetry": 0.0, "Vzz_axis": "along c", "isotope": "87Rb", "quadrupole_coupling_size_MHz": 18.8, "highest_NQR_line_MHz": 9.41}, "Gd": {"Vzz_1e21_V_per_m2": -3.31, "asymmetry": 0.0, "isotope": "155Gd", "quadrupole_coupling_size_MHz": 102, "highest_NQR_line_MHz": 50.8}, "F1": {"Vzz_1e21_V_per_m2": 3.02, "asymmetry": 0.59}, "F2": {"Vzz_1e21_V_per_m2": 6.69, "asymmetry": 0.45}}}, "ground_state": {"method": "r²SCAN", "program": "dft", "energy_above_hull_meV_per_atom": 55, "magnetic_order": "ferromagnetic", "kind_of_order_is_decided_in_this_method": false}, "notes_on_the_results": {"notes": ["At Gd, F1 and F2, a coarser mesh of k-points may change the gradient by up to a quarter, or by 0.04 × 10²¹ V/m² where it is small.", "The remaining notes are on the crystal's structure and ground state.", "Another structure of this formula, one built by analogy with a form of Rb₂TbF₆, in space group C2/c, lies 12 meV per atom below the crystal.", "The magnetic order is undecided, since the lowest states are too close to rank with confidence."]}, "run_times": {"this_property": ["r²SCAN single point with electric field gradients, 2 runs (9 atoms, spin-polarised): 65 s (3,168 k-points) and 76 s (1,377 k-points) on 16 vCPUs (Intel Xeon)."]}}